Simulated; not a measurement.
{"formula": "AgMnVCl6", "space_group": "P-31c", "property": "electric field gradients and quadrupole couplings", "method": {"name": "r²SCAN+U (U = 1.7 eV on Mn and 1 eV on V)", "program": "dft", "known_error": "In our tests on 74 crystals, none a known magnet or with a U, 83 quadrupole couplings lay typically 10% from the measured ones, but small ones can be far off, and in four salts with nearly degenerate d orbitals Fe's Mössbauer splittings were mostly 1.6 to 3 times too large."}, "notes": ["The gradients are for atoms at rest. Vzz is the tensor's principal value of largest size. A coupling is the size of eQVzz/h, for the isotope's tabulated quadrupole moment Q (Stone, IAEA, INDC(NDS)-0833, 2021).", "The gradients are those of the magnetic state, whose order, uneven filling of the orbitals or slight distortion can give a site a gradient or an asymmetry that the structure's symmetry forbids. Where it makes a site's atoms differ, the largest is given. An NQR line leaves out the hyperfine field of that order, which would split it.", "The remaining notes are on the crystal's structure and ground state.", "In our tests on five chlorides and bromides, the gap in r²SCAN with a U was up to 1.5 eV too narrow.", "r²SCAN+U can choose the wrong magnetic order, or give one to a crystal that really has none."], "caution": "The crystal's structure or ground state is in some doubt; see the notes after the results.", "values": {"sites": {"Ag": {"Vzz_1e21_V_per_m2": -1.38, "asymmetry": 0.0}, "Mn": {"Vzz_1e21_V_per_m2": 0.89, "asymmetry": 0.0, "isotope": "55Mn", "quadrupole_coupling_size_MHz": 7.09, "highest_NQR_line_MHz": 2.13}, "V": {"Vzz_1e21_V_per_m2": 7.48, "asymmetry": 0.0, "isotope": "51V", "quadrupole_coupling_size_MHz": 9.4, "highest_NQR_line_MHz": 2.01}, "Cl": {"Vzz_1e21_V_per_m2": -9.65, "asymmetry": 0.63, "Vzz_axis": "at 86° to its shortest bond (to V)", "isotope": "35Cl", "quadrupole_coupling_size_MHz": 19.1, "highest_NQR_line_MHz": 10.2}}}, "structure": {"cell": {"a": 6.351, "c": 11.826}, "sites": [["Ag", "2b", 0, 0, 0], ["Mn", "2c", "1/3", "2/3", 0.25], ["V", "2d", "2/3", "1/3", 0.25], ["Cl", "12i", 0.0164, 0.3633, 0.634]], "relaxed_in": "r²SCAN+U (U = 1.7 eV on Mn and 1 eV on V)", "starting_structure": "a calculated one from the Alexandria database"}, "ground_state": {"method": "r²SCAN+U", "program": "dft", "energy_above_hull_meV_per_atom": 7, "magnetic_order": "ferromagnetic", "kind_of_order_is_decided_in_this_method": false}, "notes_on_the_results": {"notes": ["By Löwdin's projections, Cl's p orbital along the axis of Vzz holds 1.94 electrons, and the two across it 1.81 each on average. These counts move charge from anions to cations, so they compare only between sites with like neighbours, and to about 0.03 electron. In our tests an imbalance of under 0.2 electron followed the gradient poorly.", "The remaining notes are on the crystal's structure and ground state.", "The magnetic order is undecided, since the lowest states are too close to rank with confidence.", "The gap depends on the order: in r²SCAN+U and on the same k-points, another state, with opposed spins and no net moment, has a gap that is 0.13 eV wider.", "The electrons with a U may settle in several states, and this is the lowest that a search found in this cell."]}, "run_times": {"this_property": ["r²SCAN+U single point with electric field gradients (18 atoms, 144 k-points, spin-polarised): 44 s on 16 vCPUs (Intel Xeon).", "r²SCAN+U single point (18 atoms, 144 k-points, spin-polarised): 42 s on 16 vCPUs (Intel Xeon).", "Together these used 23 vCPU-minutes."]}}